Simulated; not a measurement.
{"formula": "CrOF", "space_group": "P2_1/m", "property": "band gap", "method": {"name": "HSE06, without phonons or spin–orbit coupling", "program": "dft", "known_error": "In our tests on 44 magnetic insulators of 3d metals, HSE06 missed the measured gap, mostly an edge of absorption, by 0.7 eV on average, and was usually too wide."}, "notes": ["The least direct gap is taken within one spin.", "HSE06's band edges were sought on its k-mesh, at points where the ground state's bands lie at or near their edges, and where its own levels pointed to a narrower gap. So a place that symmetry doesn't fix is usually taken from those bands, and is only rough.", "Excitations within a partly filled d shell can absorb light far below this gap.", "Coordinates of k are in the reciprocal axes of the conventional cell.", "The remaining notes are on the crystal's structure and ground state.", "r²SCAN+U can choose the wrong magnetic order, or give one to a crystal that really has none."], "structure": {"cell": {"a": 7.623, "b": 2.993, "c": 12.726, "beta": 95.82}, "sites": [["Cr", "2e", 0.119, 0.25, 0.2408], ["Cr", "2e", 0.2277, 0.25, 0.6581], ["Cr", "2e", 0.6609, 0.25, 0.5423], ["Cr", "2e", 0.8364, 0.25, 0.9699], ["O", "2e", 0.0207, 0.25, 0.7285], ["O", "2e", 0.0285, 0.25, 0.0833], ["O", "2e", 0.2572, 0.25, 0.3719], ["O", "2e", 0.4117, 0.25, 0.5611], ["F", "2e", 0.2983, 0.25, 0.9826], ["F", "2e", 0.6743, 0.25, 0.2616], ["F", "2e", 0.7262, 0.25, 0.8186], ["F", "2e", 0.8666, 0.25, 0.4367]], "relaxed_in": "r²SCAN+U (U = 1 eV on Cr)", "starting_structure": "a calculated one from the Alexandria database"}, "values": {"band_gap_eV": 3.48, "gap_type": "indirect", "valence_top_at": "near k = (0.5, 0.21, −0.5)", "conduction_bottom_at": "near k = (0, 0.4, 0)", "least_direct_gap_eV": 3.52, "least_direct_gap_at": "zone-boundary point k = (0.5, 0, 0)", "sizes_of_the_largest_moments_within_atomic_spheres_μB": {"Cr": 2.48}}, "ground_state": {"method": "r²SCAN+U", "program": "dft", "energy_above_hull_meV_per_atom": 93, "band_gap_eV": 1.9, "magnetic_order": "ferrimagnetic"}, "notes_on_the_results": {"notes": ["Both edges belong to the spin of the negative moments.", "The remaining notes are on the crystal's structure and ground state.", "Another structure of this formula, one from the Materials Project in space group Pmmn, lies 58 meV per atom below the crystal."]}, "run_times": {"this_property": ["HSE06 single point with band energies (24 atoms, 30 k-points, bands at 10 k-points, spin-polarised): 2.0 min on 16 vCPUs (Intel Xeon)."]}}